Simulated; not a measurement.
{"formula": "YIr2Ga2", "space_group": "P4/nmm", "property": "Bader charges", "method": {"name": "r²SCAN, with Bader's analysis of the density", "program": "our DFT code", "known_error": "In our tests on over 100 crystals, our DFT code's and VASP's mean charges of an element differed by 0.01 e in the median, and by about 0.3 e at most, in perchlorates, where our DFT code's match a calculation with all the electrons."}, "notes": ["Sites are numbered by element in the order of the structure's list, and are given only where an element's atoms differ by 0.05 e or more.", "A Bader charge is not an oxidation state: in a salt it's usually smaller, and in an alloy it also counts how the atoms share the space.", "Our own script averages the atoms' charges, and gives any maximum of the density on a bond between two like atoms of a non-metal or metalloid to those atoms.", "Electrons between the atoms, as in an electride, count as an atom's unless the density has a maximum there.", "The values leave out spin–orbit coupling."], "structure": {"origin_choice": 2, "cell": {"a": 4.22, "c": 10.078}, "sites": [["Y", "2c", 0.25, 0.25, 0.2342], ["Ir", "2a", 0.75, 0.25, 0], ["Ir", "2c", 0.25, 0.25, 0.6313], ["Ga", "2b", 0.75, 0.25, 0.5], ["Ga", "2c", 0.25, 0.25, 0.8723]], "relaxed_in": "r²SCAN", "starting_structure": "a calculated one from the Open Quantum Materials Database"}, "values": {"mean_charges_e": {"Y": 1.87, "Ir": -1.38, "Ga": 0.45}, "charges_of_unlike_sites_e": {"Ir1": -1.14, "Ir2": -1.62, "Ga1": 0.49, "Ga2": 0.4}, "mean_basin_volumes_Å3": {"Y": 15.3, "Ir": 23.9, "Ga": 13.3}}, "ground_state": {"method": "r²SCAN", "program": "our DFT code", "energy_above_hull_meV_per_atom": 5, "magnetic_order": "none"}, "run_times": {"this_property": ["Our DFT code, r²SCAN single point with Bader charges (10 atoms, 486 k-points): 35 s on 4 vCPUs (AMD EPYC)."]}}